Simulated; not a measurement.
{"formula": "Mg3ZrAg2", "space_group": "P4/mmm", "property": "relaxed structure and formation energy", "method": {"name": "r²SCAN", "program": "dft", "known_error": "On alloys and other crystals with few anions or none in our tests, it missed measured formation enthalpies by 0.05 eV per atom and volumes by 1.5% on average. Its competing phases and elements may have used any of our builds. Put on one zero, their energies agreed within 0.13 meV per atom in nine of ten, but about one magnetic run in fifty ended in another state."}, "notes": ["A learned potential took the relaxation's first steps, and DFT finished it. No distortion of lower symmetry was looked for, except any that an order of spins or orbitals brings, so the crystal may be unstable against one.", "The hull is built from a list of measured and predicted phases of these elements, in the same method. Most of those were relaxed by a learned potential and then loosely by DFT, which in a few left the potential's cell as it was.", "In our tests the cohesive energies of 22 transition metals missed by 0.4 eV per atom on average, and a compound carries its elements' errors in proportion.", "The states at the Fermi level are averaged over about 0.1 eV.", "A label such as Mg1 counts that element's sites, in the structure's order.", "The formation energy is relative to hcp Mg, ω-Zr (lower in r²SCAN than its usual form) and fcc Ag.", "Our list of phases has no other structure of this formula, so none was compared.", "r²SCAN can give a metal moments that are too large, or that the real one lacks, and can choose the wrong order."], "caution": "Some of these results are doubtful; see the notes after them.", "values": {"formation_energy_eV_per_atom": -0.115, "energy_above_hull_meV_per_atom": 35, "cohesive_energy_eV_per_atom": 2.88, "band_gap_eV": 0.0, "states_at_fermi_level_per_eV_per_atom": 0.43, "unenhanced_sommerfeld_coefficient_mJ_per_K2_per_mol_of_atoms": 1.01, "density_g_per_cm3": 5.38, "volume_Å3_per_atom": 19.55, "magnetic_order": "antiferromagnetic", "kind_of_order_is_decided_in_this_method": false, "net_moment_μB_per_formula_unit": 0.0, "dimensions_of_bonding": 3, "is_polar": false, "nearest_neighbours_Å": {"Mg–Ag": 2.85, "Mg–Zr": 3.19}, "neighbours": {"Mg1": "8 Ag at 2.86 Å and 4 Mg at 3.20 Å", "Mg2": "4 Ag at 2.85 Å, 4 Zr at 3.19 Å and 4 Mg at 3.20 Å", "Zr": "8 Mg at 3.19 Å and 4 Zr at 3.20 Å [cuboctahedron]", "Ag": "8 Mg (4 at 2.85 and 4 at 2.86 Å) and 4 Ag at 3.20 Å"}, "shortest_distances_of_other_pairs_Å": {"Zr–Ag": 3.99}, "lowest_mixture_of_other_formulas": [{"formula": "Mg2Ag", "space_group": "Fd-3m", "share_of_atoms": 0.5, "formation_energy_eV_per_atom": -0.16, "structure_is_from": "Alexandria"}, {"formula": "MgAg", "space_group": "Pm-3m", "share_of_atoms": 0.333, "formation_energy_eV_per_atom": -0.211, "structure_is_from": "the Materials Project"}, {"formula": "Zr", "share_of_atoms": 0.167}], "energy_above_that_mixture_meV_per_atom": 35}, "structure": {"cell": {"a": 3.195, "c": 11.488}, "sites": [["Mg", "1a", 0, 0, 0], ["Mg", "2g", 0, 0, 0.3037], ["Zr", "1d", 0.5, 0.5, 0.5], ["Ag", "2h", 0.5, 0.5, 0.1529]], "relaxed_in": "r²SCAN", "before_relaxation": {"source": "a calculated one from the Alexandria database", "space_group": "P4/mmm", "cell": {"a": 3.211, "c": 11.537}, "sites": [["Mg", "1a", 0, 0, 0], ["Mg", "2g", 0, 0, 0.3083], ["Zr", "1d", 0.5, 0.5, 0.5], ["Ag", "2h", 0.5, 0.5, 0.1551]]}}, "notes_on_the_results": {"notes": ["The magnetic order is undecided, since the lowest states are too close to rank with confidence.", "In its magnetic order, a distortion strains the crystal by up to 0.5% and shifts atoms by up to 0.03 Å, which is averaged out in the structure that is given."]}, "run_times": {"relaxation_and_ground_state": ["The learned potential PET-MAD, first guess at the structure, which DFT may not use (6 atoms): 11 s on 4 vCPUs (Intel Xeon).", "r²SCAN single point, 10 runs: from 7 s (6 atoms, 72 k-points, spin-polarised) to 29 s (12 atoms, 196 k-points, spin-polarised, light settings) on 4 vCPUs (AMD EPYC), summing to 2.5 min.", "r²SCAN single point, 7 runs (spin-polarised): from 12 s (12 atoms, 200 k-points, light settings) to 73 s (24 atoms, 256 k-points) on 16 vCPUs (AMD EPYC), summing to 3.4 min.", "r²SCAN relaxation, 3 runs (spin-polarised, 5 steps): from 9 s (6 atoms, 324 k-points) to 2.4 min (24 atoms, 256 k-points) on 16 vCPUs (AMD EPYC), summing to 3.5 min.", "r²SCAN single point (12 atoms, 196 k-points, spin-polarised, light settings): 30 s on 4 vCPUs (AMD EPYC).", "r²SCAN single point with band energies (24 atoms, 256 k-points, bands at 129 k-points, spin-polarised): 2.1 min on 16 vCPUs (AMD EPYC).", "Together these used 2.6 vCPU-hours."]}}